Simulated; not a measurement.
{"formula": "BPO4", "space_group": "I-4", "property": "relaxed structure and ground state", "method": {"name": "r²SCAN+rVV10", "program": "dft", "in_general": "The crystal is relaxed with density functional theory in a plane-wave PAW code, using r²SCAN+rVV10, with spin. That is r²SCAN, a meta-GGA functional, with the nonlocal rVV10 term for dispersion forces. DFT starts from a learned potential's guess (PET-MAD or PET-OMat) where that lies near the starting structure, and from the starting structure too where the guess goes far. A few collinear magnetic orders are tried wherever a moment survives, and the relaxation keeps the starting symmetry unless such an order lowers it. All this is at 0 K, for perfectly ordered crystals, without zero-point energy, spin–orbit coupling or a Hubbard U."}, "structure": {"cell": {"a": 4.305, "c": 6.655}, "sites": [["B", "2a", 0, 0, 0], ["P", "2c", 0, 0.5, 0.25], ["O", "8g", 0.145, 0.2411, 0.1231]], "relaxed_in": "r²SCAN+rVV10", "starting_structure": "a measured one from the Crystallography Open Database", "before_relaxation": {"space_group": "I-4", "cell": {"a": 4.332, "c": 6.64}, "sites": [["B", "2a", 0, 0, 0], ["P", "2c", 0, 0.5, 0.25], ["O", "8g", 0.138, 0.24, 0.119]]}}, "values": {"volume_Å3_per_atom": 10.28, "density_g_per_cm3": 2.85, "formation_energy_eV_per_atom": -2.519, "cohesive_energy_eV_per_atom": 6.06, "band_gap_eV": 8.24, "least_direct_gap_eV": 8.53, "magnetic_order": "none"}, "measured": ["Measured at an unlisted temperature: a = 4.332 Å and c = 6.640 Å (Zeitschrift für Physikalische Chemie, Abteilung B: Chemie der Elementarprozesse, Aufbau der Materie 24, 215, 1934; COD 1010299). Cells that old were often given in kX units, and so may be 0.2% too short. The relaxed volume is 1.0% smaller. In the measured cell, the relaxed fractional coordinates put every atom within 0.05 Å of its measured place."], "notes_on_the_results": {"notes": ["Relaxed BPO₄: space group I-4, 6 atoms in the primitive cell, 10.28 Å³ per atom, 2.85 g/cm³", "Neighbours: B has 4 O at 1.46 Å. P has 4 O at 1.53 Å. O has 1 B at 1.46 Å and 1 P at 1.53 Å (B–O–P 131°).", "Formation energy: −2.519 eV per atom, from α-rhombohedral B (space group R-3m), black P (space group Cmce; measured enthalpies usually start from red P or else from white P, which lies higher) and O₂ molecules.", "Magnetism: no moments survive from a start with parallel spins.", "Band gap (r²SCAN+rVV10): 8.24 eV, indirect, from the zone-boundary point k = (0, 0, 1) to Γ. The least direct gap is 8.53 eV, at Γ. Here k is in the reciprocal axes of the conventional cell."]}, "run_times": {"this_calculation": ["r²SCAN+rVV10 single point, 2 runs (6 atoms): 10 s (576 k-points) and 22 s (144 k-points, spin-polarised) on 4 vCPUs (AMD EPYC).", "r²SCAN+rVV10 relaxation (6 atoms, 144 k-points, 6 steps): 20 s on 4 vCPUs (AMD EPYC).", "r²SCAN+rVV10 single point with band energies, 3 runs (6 atoms, 144 k-points): from 4 s (bands at 15 k-points) to 7 s (bands at 126 k-points) on 4 vCPUs (AMD EPYC), summing to 16 s.", "Together these used 4.5 vCPU-minutes."]}}